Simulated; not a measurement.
{"what": "Modifying a surface, as before an etch: added Br, on bare Nb(110)", "coverage": "3 Br atoms in the cell, which is 3.3 per nm², or 1/4 for each (1×1) cell of the unreconstructed face", "series": "The coverage changes, through 1, 3, 4, 6, 9 and 12 in the cell.", "method": "Plane-wave PAW DFT in our DFT code, with a smooth cutoff centred on 570 eV, a shifted 3×4 mesh, a dipole correction, and Gaussian smearing of 0.2 eV, extrapolated to zero. Slabs and gases were relaxed in r²SCAN+rVV10. RPBE and rev-vdW-DF2 are single points on the r²SCAN+rVV10 structures and lattice, and of those only rev-vdW-DF2 has dispersion. The cell keeps the untreated lattice, so a modified layer can be strained. Energies have no zero-point, thermal or spin–orbit terms, and none is a barrier. Each slab's energy had a search for lower electronic states, spin-polarised ones included. Each gas is the lowest of a few shapes, in each functional's own lowest spin, which needn't be the measured ground state.", "starting_surface": "Nb₆₀, over 92.1 Å². The slab was cut from the bulk crystal, with 5 atomic layers. The lowest 2 are held at the bulk's places.", "search": "Basin hopping with short anneals, on the learned potentials PET-MAD-XS and PET-MAD-S (1.6), which have no spin, tried 8,408 structures, with the added atoms on the surface, in its bonds and beneath it. The lowest structures with other added elements were also tried here, first on a learned potential. The surface's own atoms could move, but none was added or lost. A structure didn't count if a molecule had come off, if two like added atoms had bonded, if one lay among the held atoms, or if it stood over 6 Å above the starting top. DFT calculated 8 of them and relaxed 6, with PET-MAD-S choosing the optimiser's steps. DFT ranked them without spin, apart from the few that had a search for lower states. The lowest in this cell needn't be the real surface's form, nor one that it can reach.", "known_errors": "This kind's check against measurements passed for structures, and missed for energies and levels. In r²SCAN+rVV10, 25 bond lengths of adatoms on metals, Si and Ge were off by a mean 1.3% (0.03 Å), and the commonest site was right in all 30 layers, though for I on Ni(100) the lowest structure was a rebuilt one, and not the measured overlayer. It overbound H, O, Cl and I on metals by a mean 12% of the bond to the free atom (0.41 eV in 14 cases, against a mark of 8%), and by 28% in the four with a halogen. On those 14, rev-vdW-DF2 erred by 12% and RPBE by 5%. They take the lowest calculated coverage, which can be below the measured one. In r²SCAN+rVV10, eight changes of a work function, ionisation energy or electron affinity were off by a mean 38% (0.51 eV, against a mark of 25%), and 11 of 12 measured signs were right. The largest error was 87% (2.6 eV), for O on diamond, where the search found a rebuilt layer that the real surface needn't have. Against nine measured enthalpies of reactions among main-group gases, the bare electronic energies were off by a mean 2% (0.16 eV) in r²SCAN+rVV10, 8% in RPBE, 5% in rev-vdW-DF2 and 2% in HSE06. Against four of tungsten's fluorides, which also lack spin–orbit coupling, r²SCAN+rVV10 overbound by a mean 7% (0.9 eV). Removal energies haven't been checked against measurements, and aren't etch rates. They can jump by several eV between coverages, with how well the hole heals. Of about 1,600 whose remaining atoms another calculation also reached, a fifth were over 10% lower with the rest in its lowest known form. RPBE's removal energies can be far below the others'. In one test each on Si, TiN and HfO₂, relaxing the slabs in RPBE at its own volume raised them by 1, 5 and 19% (up to 0.65 eV), which closed under a fifth of that difference. A second search, twice as hard and from another seed, ended over 0.05 eV a cell above or below the first in 3 of 78 plain overlayers, and in 33 of 76 rebuilt layers. Those 33 differed by a median 3% of the mean reaction energy (0.04 eV), and four by over 10%. On the same structures and one k-point, VASP differed from our DFT code by a mean 0.7% in both 173 reaction energies (0.01 eV) and 100 removal energies (0.03 eV).", "lowest_structure_in_r²SCAN+rVV10": "The added atoms lie on the surface, and break none of its back bonds.", "reaction_energies_eV (negative is downhill)": [{"reaction": "1/2 Br₂(g) → Br(surface)", "mean_from_the_starting_surface": {"r²SCAN+rVV10": -3.57, "RPBE": -2.76, "rev-vdW-DF2": -3.22}, "methods_on_its_sign": "they agree", "mean_from_1_to_3_in_the_cell": {"r²SCAN+rVV10": -3.59, "RPBE": -2.77, "rev-vdW-DF2": -3.23}}, {"reaction": "Br(g) → Br(surface)", "mean_from_the_starting_surface": {"r²SCAN+rVV10": -4.74, "RPBE": -3.87, "rev-vdW-DF2": -4.46}, "methods_on_its_sign": "they agree"}, {"reaction": "HBr(g) → Br(surface) + 1/2 H₂(g)", "mean_from_the_starting_surface": {"r²SCAN+rVV10": -3.05, "RPBE": -2.28, "rev-vdW-DF2": -2.78}, "methods_on_its_sign": "they agree"}], "taking_off_an_atom": {"about": "The energy to take one atom of the surface into the gas, alone or with ligands from within 5 Å. PET-MAD-S ranked up to 12 unlike atoms that have enough within that reach, mostly with only their own and the nearest others, and DFT relaxed what the easiest of those left behind. That had no further search, so each value is an upper bound on its reaction's energy in this cell. A lone atom was taken from a modified site. Bonds and moves are net changes, since a like atom can drop into the hole. Only these products were tried.", "from_this_surface": [{"leaves_as": "Nb(g)", "its_unpaired_electrons_in_r²SCAN+rVV10": 5, "energy_eV": {"r²SCAN+rVV10": 7.88, "RPBE": 7.31, "rev-vdW-DF2": 8.43}, "methods_on_the_sign": "they agree", "bonds_cut": {"Nb–Nb": 6, "Nb–Br": 1}, "net_bonds_gained_by_the_rest": {"Nb–Br": 1}, "atoms_tried": 3, "largest_move_of_the_rest_Å": 0.72}, {"leaves_as": "NbBr₃(g)", "its_unpaired_electrons_in_r²SCAN+rVV10": 2, "energy_eV": {"r²SCAN+rVV10": 9.7, "RPBE": 7.33, "rev-vdW-DF2": 9.28}, "methods_on_the_sign": "they agree", "bonds_cut": {"Nb–Nb": 6, "Nb–Br": 9}, "its_ligands": "It had none of its 3 ligands, and took 3 from other atoms.", "atoms_tried": 4, "largest_move_of_the_rest_Å": 0.23}], "from_the_starting_surface": [{"leaves_as": "Nb(g)", "its_unpaired_electrons_in_r²SCAN+rVV10": 5, "energy_eV": {"r²SCAN+rVV10": 8.08, "RPBE": 7.62, "rev-vdW-DF2": 8.63}, "methods_on_the_sign": "they agree", "bonds_cut": {"Nb–Nb": 6}, "atoms_tried": 2, "largest_move_of_the_rest_Å": 0.13}]}, "the_modified_layer": {"about": "All in r²SCAN+rVV10, as means over each group. For the surface's own atoms, two numbers are the values before and after the modification. Bonds are judged by distance. A back bond joins two of the starting surface's atoms, other than H and terminal groups, and counts as broken once it's 25% longer or another atom has gone into it. ICOHP (more negative for a stronger covalent bond, and not a bond energy) and the bond order ICOBI come from our DFT code's own, still provisional projection, and compare only between bonds of the same elements. Bader's charges are left out where their basins are in doubt. Löwdin's depend on the projection, and show only trends.", "added_atoms": [{"atoms": "3 Br, bonded to 3 Nb", "height_over_those_Å": 2.01, "Bader_charge_e": -0.67, "Löwdin_charge_e": -0.19, "Br–Nb": {"length_Å": 2.752, "range_Å": [2.68, 2.91], "ICOHP_eV": -2.02, "ICOBI": 0.32}}], "lowest_and_highest_added_atom_over_the_starting_top_Å": [2.05, 2.05], "mean_distance_to_the_nearest_like_added_atom_Å": {"Br": 5.12}, "the_surface's_atoms": [{"atoms": "9 Nb, bonded to 1 Br of the added atoms", "rise_Å": 0.04, "Bader_charge_e": [-0.1, 0.1], "change_of_Löwdin_charge_e": 0.07, "back_bonds_an_atom": {"before": 6.0, "kept": 6.0}, "kept_back_bonds": {"to": "Nb", "length_Å": [2.827, 2.843], "ICOHP_eV": [-2.13, -2.04], "ICOBI": [0.602, 0.57]}}], "broken_back_bonds_in_the_cell": 0}, "levels_eV": {"work_function_before_and_after": {"r²SCAN+rVV10": [4.69, 4.25], "RPBE": [4.38, 4.03], "rev-vdW-DF2": [4.72, 4.35]}, "its_change": {"r²SCAN+rVV10": -0.44, "RPBE": -0.36, "rev-vdW-DF2": -0.37}}, "other_structures": {"others_that_r²SCAN+rVV10_relaxed_to_within_0.01_to_0.2_eV_a_cell": 1, "some_with_other_sites_or_bonds (which needn't be the next lowest)": [{"r²SCAN+rVV10_energy_above_this_one_eV_a_cell": 0.19, "added_atoms": "3 Br bonded to 4 Nb. Broken bonds of the surface's own: 0."}]}, "structure": {"about": "Relaxed in r²SCAN+rVV10, in Cartesian Å, and without its 36 deepest atoms.", "cell": [[10.925, 0.0, 0.0], [-3.973, 8.427, 0.0], [0.0, 0.0, 29.0]], "added": ["Br 3.15 1.05 13.28", "Br 3.82 7.32 13.27", "Br -2.12 4.52 13.27"], "others": ["Nb 1.40 0.65 11.28", "Nb 4.56 2.15 11.28", "Nb 5.55 7.79 11.28", "Nb 7.34 3.49 11.28", "Nb -0.39 4.94 11.28", "Nb 2.40 6.26 11.28", "Nb 7.91 6.39 11.23", "Nb 6.92 0.77 11.23", "Nb 0.03 7.65 11.22", "Nb 1.97 3.55 11.21", "Nb 9.95 2.07 11.21", "Nb 4.99 4.88 11.21", "Nb 2.99 1.39 9.03", "Nb 8.93 4.22 9.02", "Nb 3.97 7.03 9.02", "Nb 3.48 4.21 8.99", "Nb 0.50 2.80 8.99", "Nb 8.44 1.42 8.99", "Nb 6.45 5.63 8.99", "Nb -1.49 7.02 8.99", "Nb 1.49 8.42 8.99", "Nb 0.00 0.01 8.91", "Nb 5.95 2.82 8.91", "Nb 1.00 5.61 8.91"]}, "run_times": ["r²SCAN+rVV10 relaxation of the starting surface in our DFT code, with other functionals' single points (60 atoms): 4,044 s on 16 vCPUs (Intel Xeon).", "r²SCAN+rVV10 relaxations of a gas in our DFT code, with other functionals' single points, 6 runs (1 to 4 atoms): 29 to 966 s each on 8 vCPUs (AMD EPYC).", "relaxations with the treatment undone, on the learned potential PET-MAD-S (1.6): 20 s on 32 vCPUs (Intel Xeon 6975P-C).", "r²SCAN+rVV10 relaxations of the surfaces that products leave behind, in our DFT code, with other functionals' single points, 2 runs (59 atoms): 915 to 2,890 s each on 32 vCPUs (AMD EPYC, Intel Xeon 6975P-C).", "basin hopping on the learned potentials PET-MAD-XS and PET-MAD-S (1.6), 2 runs (63 atoms): 449 to 757 s each on 16 vCPUs (AMD EPYC, Intel Xeon).", "r²SCAN+rVV10 relaxations of a coverage's candidates in our DFT code, with other functionals' single points (63 atoms): 2,058 s on 32 vCPUs (AMD EPYC).", "relaxations with a learned potential, and not DFT, 2 runs (63 atoms): 1 s each on one shared H100."]}